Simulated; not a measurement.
{"formula": "MgZr2Mn", "space_group": "P4/mmm", "property": "plasma frequency and Fermi velocity", "method": {"name": "r²SCAN", "program": "The DFT code and BoltzTraP2 26.3.1", "known_error": "In our tests on 28 metals, its plasma frequencies missed the measured ones by 13% in the median and were mostly too high, most of all in the magnets Fe and FeSn, at 1.7 and 2.6 times the measured."}, "notes": ["BoltzTraP2 interpolated the bands from 216 irreducible k-points. The sums over the Fermi surface are at 300 K, without spin–orbit coupling. The plasma frequency is Drude's, unscreened. All electrons are taken to have one mean free path λ, which isn't calculated. Correlations that make electrons heavier are left out.", "These are the figures of the magnetic order that is given, and can change much with that order.", "The remaining notes are on the crystal's structure and ground state.", "r²SCAN can give a metal moments that are too large, or that the real one lacks, and can choose the wrong order."], "caution": "The crystal's structure or ground state is in some doubt; see the notes after the results.", "values": {"plasma_frequency_eV": 4.29, "rms_fermi_velocity_1e5_m_per_s": 4.69, "resistivity_times_mean_free_path_1e-16_ohm_m2": 13.6, "lowest_plasma_frequency_eV": 3.5, "highest_plasma_frequency_eV": 4.63, "resistivity_times_mean_free_path_along_best_axis_1e-16_ohm_m2": 11.9, "resistivity_times_mean_free_path_along_worst_axis_1e-16_ohm_m2": 19.5, "spin_polarisation_of_current_percent": 30}, "structure": {"cell": {"a": 3.05, "c": 9.006}, "sites": [["Mg", "1a", 0, 0, 0], ["Zr", "2h", 0.5, 0.5, 0.2831], ["Mn", "1b", 0, 0, 0.5]], "relaxed_in": "r²SCAN", "starting_structure": "a calculated one from the Alexandria database"}, "ground_state": {"method": "r²SCAN", "program": "dft", "energy_above_hull_meV_per_atom": 67, "magnetic_order": "ferromagnetic", "kind_of_order_is_decided_in_this_method": false}, "notes_on_the_results": {"notes": ["The plasma frequency is 4.63 eV in the ab plane and 3.50 along c, with a root mean square of 4.29.", "The resistivity times λ is 11.9 × 10⁻¹⁶ Ω m² in the ab plane and 19.5 along c, with a harmonic mean of 13.6.", "The mean plasma frequency is 3.46 eV for the majority spin and 2.53 eV for the minority spin, which add in squares. In these sums the two spins have 0.43 and 0.24 states per eV and atom, with root-mean-square velocities of 4.72 and 4.65 × 10⁵ m/s. With one relaxation time, the current's spin polarisation is 30%, in favour of the majority spin.", "The remaining notes are on the crystal's structure and ground state.", "The magnetic order is undecided, since the lowest states are too close to rank with confidence."]}, "run_times": {"this_property": ["r²SCAN single point with band energies, 3 runs (4 atoms, 2,420 k-points, spin-polarised): from 9 s (bands at 216 k-points) to 17 s (bands at 320 k-points) on 16 vCPUs, summing to 38 s.", "BoltzTraP2, band interpolation and Boltzmann transport, 2 runs (4 atoms, 7 bands): 9 s (216 irreducible k-points) and 10 s (98 irreducible k-points) on 4 vCPUs (AMD EPYC).", "Together these used 11 vCPU-minutes."]}}